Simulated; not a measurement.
{"series": "XPS lines: Impurities in place of O at interface 1, in a stack of orthorhombic Hf₀.₅Zr₀.₅O₂ between TiN(111) electrodes with 5.6 more O per nm², by the element", "what_changes": "the element. The atom with the hole differs too, as each member says", "about": "These values are gathered from the members' own records, and the series may have further members that aren't given here. A pair of members is compared in the methods that have both. The methods disagree on it if two put it in opposite orders, each by more than any stated margin, and it's otherwise too close to tell if one is within that margin. Signs are counted likewise. A percentage is null where the mean size is within the margin. Agreement between methods doesn't show that they're right.", "quantities": [{"quantity": "the change that the defect makes in an atom's Hf 4f binding energy, in eV", "methods_and_checks": ["XPS binding energies by ΔSCF in VASP 6.6.1, with plane waves to 420 eV and PAW potentials, in the meta-GGA r²SCAN, the meta-GGA LAK and the GGA PBEsol, each self-consistent. A binding energy is the total energy with one core electron taken from one atom, less the ground state's, with the atoms held. The valence electrons relax about the hole. The hole is spherical and has no spin, and the other core electrons are frozen, so there are no multiplets, spin–orbit splittings, satellites or widths. The structures were relaxed beforehand in our DFT code's r²SCAN. The runs have the one k-point (¼, ¼, 0), 0.2 eV of Gaussian smearing and no spin. The electron goes to the Fermi level, so the cell stays neutral. The hole's periodic images are removed by this study's own model of a Gaussian charge between grounded plates, with the oxide's calculated optical permittivity. The metal's electrons screen the hole, partly on its own atom, whose gain is counted in the bands within about 1 eV of the Fermi level. Holes are made only in the metal and within about 5.5 Å of it, since in so small a cell a further one and its images can pull the oxide's conduction band down to the Fermi level. The defect has the lowest form that a search found near its site, from starts that were built by rule or proposed by learned potentials. It's named as it was built, and its bonds show what it became. Only a few of the added and near atoms have a hole. Most near ones were picked for a bond to an added atom or for the largest change of their potential in our DFT code, so they aren't typical. The Fermi level sets its charge. Its own images are removed by that model too, with the static permittivity and a charge that is fitted to the far atoms' levels. Each binding energy is calculated as a difference from the same line in a gas. A shift uses no measured value. Against measurements, this study's HSE06 values (r²SCAN's at metals) were off on average by 0.32 eV (28.4%) in 55 shifts of atoms at interfaces or defects (with the right sign in 50 of the 51 of 0.3 eV or more), 0.33 eV (12.1%) in 16 shifts between layers (with the right sign in 16 of the 16 of 0.3 eV or more) and 0.42 eV (42% of a typical shift of 1 eV) in 38 lines counted from another element's or from a metal's Fermi level. Our marks are 25% with nine right signs in ten for each of the first two groups, and 0.5 eV for the third. By those, the first misses. Without GeO₂'s values, whose miss led us to change Ge's PAW file, the first group was 0.29 eV (26.6%) off, and the first misses. 49 more measured values have no calculated one. A measured peak's assignment to a bonding is itself often inferred, and some were measured on another shell, as Ga's and Ge's 3d. As a test of the frozen core, HSE06's shifts between gas molecules were set against all-electron ΔSCF in PySCF: Hf 4f was, on average over 3 shifts, 0.29 eV (21%) too large. Each value is one atom's, in one small model, and atoms of one bonding differ by a few tenths of an eV in a glass. The core is frozen but for the hole."], "members": [{"member": "C in place of O (built at O146), 1.4 Å outside the electrode's outer plane at interface 1: Hf159, bonded to the added C, with bonds to six O and one C", "note": "In r²SCAN, LAK and PBEsol the hole on Hf159 with the defect takes much of an electron from the metal, so its line is a well-screened state's, up to about 1 eV under the poorly screened one. In r²SCAN, LAK and PBEsol the hole on Hf159 in the clean stack takes much of an electron from the metal, so its line is a well-screened state's, up to about 1 eV under the poorly screened one.", "r²SCAN": -0.79, "LAK": -0.79, "PBEsol": -0.72}, {"member": "Cl in place of O (built at O146), 1.5 Å into the orthorhombic Hf₀.₅Zr₀.₅O₂ from the electrode's outer plane at interface 1: Hf159, bonded to the added Cl, with bonds to six O and one Cl", "note": "In r²SCAN and PBEsol the hole on Hf159 with the defect takes much of an electron from the metal, so its line is a well-screened state's, up to about 1 eV under the poorly screened one. In r²SCAN, LAK and PBEsol the hole on Hf159 in the clean stack takes much of an electron from the metal, so its line is a well-screened state's, up to about 1 eV under the poorly screened one.", "r²SCAN": -0.14, "PBEsol": -0.11}, {"member": "F in place of O (built at O146), 2.0 Å into the orthorhombic Hf₀.₅Zr₀.₅O₂ from the electrode's outer plane at interface 1: Hf157, bonded to the added F, with bonds to five O and one F", "note": "In r²SCAN, LAK and PBEsol the hole on Hf157 with the defect takes much of an electron from the metal, so its line is a well-screened state's, up to about 1 eV under the poorly screened one. In r²SCAN, LAK and PBEsol the hole on Hf157 in the clean stack takes much of an electron from the metal, so its line is a well-screened state's, up to about 1 eV under the poorly screened one.", "r²SCAN": -0.41, "LAK": -0.42, "PBEsol": -0.34}, {"member": "H in place of O (built at O146), 1.9 Å into the orthorhombic Hf₀.₅Zr₀.₅O₂ from the electrode's outer plane at interface 1: Hf159, bonded to the added H, with bonds to six O and one H", "note": "In r²SCAN, LAK and PBEsol the hole on Hf159 with the defect takes much of an electron from the metal, so its line is a well-screened state's, up to about 1 eV under the poorly screened one. In r²SCAN, LAK and PBEsol the hole on Hf159 in the clean stack takes much of an electron from the metal, so its line is a well-screened state's, up to about 1 eV under the poorly screened one.", "r²SCAN": -1.11, "LAK": -1.17, "PBEsol": -0.93}, {"member": "N in place of O (built at O146), 1.5 Å outside the electrode's outer plane at interface 1: Hf159, bonded to the added N, with bonds to six O and one N", "note": "In r²SCAN, LAK and PBEsol the hole on Hf159 with the defect takes much of an electron from the metal, so its line is a well-screened state's, up to about 1 eV under the poorly screened one. In r²SCAN, LAK and PBEsol the hole on Hf159 in the clean stack takes much of an electron from the metal, so its line is a well-screened state's, up to about 1 eV under the poorly screened one.", "r²SCAN": -0.44, "LAK": -0.44, "PBEsol": -0.41}], "agreement": {"margin": 0.1, "all methods": {"on_each_member's_sign": {"agree": 5, "disagree": 0}, "on_each_pair's_order": {"agree": 9, "disagree": 0, "too_close_to_tell": 1}}, "PBEsol against r²SCAN": {"on_each_member's_sign": {"agree": 5, "disagree": 0}, "on_each_pair's_order": {"agree": 9, "disagree": 0, "too_close_to_tell": 1}, "mean_difference": 0.076, "mean_absolute_difference_as_percent_of_the_mean_size": 13.1, "mean_absolute_difference_in_changes_between_members_as_percent_of_their_mean_size": 14.7}, "LAK against r²SCAN": {"on_each_member's_sign": {"agree": 4, "disagree": 0}, "on_each_pair's_order": {"agree": 5, "disagree": 0, "too_close_to_tell": 1}, "mean_difference": -0.0175, "mean_absolute_difference_as_percent_of_the_mean_size": 2.5, "mean_absolute_difference_in_changes_between_members_as_percent_of_their_mean_size": 7.8}}}, {"quantity": "the change that the defect makes in an atom's Ti 2p binding energy, in eV", "methods_and_checks": ["XPS binding energies by ΔSCF in VASP 6.6.1, with plane waves to 420 eV and PAW potentials, in the meta-GGA r²SCAN, the meta-GGA LAK and the GGA PBEsol, each self-consistent. A binding energy is the total energy with one core electron taken from one atom, less the ground state's, with the atoms held. The valence electrons relax about the hole. The hole is spherical and has no spin, and the other core electrons are frozen, so there are no multiplets, spin–orbit splittings, satellites or widths. The structures were relaxed beforehand in our DFT code's r²SCAN. The runs have the one k-point (¼, ¼, 0), 0.2 eV of Gaussian smearing and no spin. The electron goes to the Fermi level, so the cell stays neutral. The hole's periodic images are removed by this study's own model of a Gaussian charge between grounded plates, with the oxide's calculated optical permittivity. The metal's electrons screen the hole, partly on its own atom, whose gain is counted in the bands within about 1 eV of the Fermi level. Holes are made only in the metal and within about 5.5 Å of it, since in so small a cell a further one and its images can pull the oxide's conduction band down to the Fermi level. The defect has the lowest form that a search found near its site, from starts that were built by rule or proposed by learned potentials. It's named as it was built, and its bonds show what it became. Only a few of the added and near atoms have a hole. Most near ones were picked for a bond to an added atom or for the largest change of their potential in our DFT code, so they aren't typical. The Fermi level sets its charge. Its own images are removed by that model too, with the static permittivity and a charge that is fitted to the far atoms' levels. Each binding energy is calculated as a difference from the same line in a gas, and put on an absolute scale by the measured Ti 2p₃/₂ at 465.4 eV in TiCl₄ (as given in Kahk, Faraday Discuss., 236, 364, 2022). A shift uses no measured value. Against measurements, this study's HSE06 values (r²SCAN's at metals) were off on average by 0.32 eV (28.4%) in 55 shifts of atoms at interfaces or defects (with the right sign in 50 of the 51 of 0.3 eV or more), 0.33 eV (12.1%) in 16 shifts between layers (with the right sign in 16 of the 16 of 0.3 eV or more) and 0.42 eV (42% of a typical shift of 1 eV) in 38 lines counted from another element's or from a metal's Fermi level. Our marks are 25% with nine right signs in ten for each of the first two groups, and 0.5 eV for the third. By those, the first misses. Without GeO₂'s values, whose miss led us to change Ge's PAW file, the first group was 0.29 eV (26.6%) off, and the first misses. 49 more measured values have no calculated one. A measured peak's assignment to a bonding is itself often inferred, and some were measured on another shell, as Ga's and Ge's 3d. As a test of the frozen core, HSE06's shifts between gas molecules were set against all-electron ΔSCF in PySCF: Ti 2p was, in one shift, 0.29 eV (7%) too large. Each value is one atom's, in one small model, and atoms of one bonding differ by a few tenths of an eV in a glass. The core is frozen but for the hole."], "members": [{"member": "C in place of O (built at O146), 1.4 Å outside the electrode's outer plane at interface 1: Ti127, bonded to the added C, with bonds to three N, two O and one C", "r²SCAN": -0.08, "LAK": -0.06, "PBEsol": -0.12}, {"member": "Cl in place of O (built at O146), 1.5 Å into the orthorhombic Hf₀.₅Zr₀.₅O₂ from the electrode's outer plane at interface 1: Ti127, bonded to the added Cl, with bonds to three N, two O and one Cl", "r²SCAN": -0.36, "LAK": -0.38, "PBEsol": -0.33}, {"member": "F in place of O (built at O146), 2.0 Å into the orthorhombic Hf₀.₅Zr₀.₅O₂ from the electrode's outer plane at interface 1: Ti128, 3.5 Å from the defect's centre, with bonds to three N and two O", "r²SCAN": -0.2, "LAK": -0.16, "PBEsol": -0.24}, {"member": "H in place of O (built at O146), 1.9 Å into the orthorhombic Hf₀.₅Zr₀.₅O₂ from the electrode's outer plane at interface 1: Ti128, 3.3 Å from the defect's centre, with bonds to three N and two O", "r²SCAN": -0.16, "LAK": -0.12, "PBEsol": -0.2}, {"member": "N in place of O (built at O146), 1.5 Å outside the electrode's outer plane at interface 1: Ti127, bonded to the added N, with bonds to four N and two O", "r²SCAN": -0.02, "LAK": -0.01, "PBEsol": -0.04}], "agreement": {"margin": 0.1, "all methods": {"on_each_member's_sign": {"agree": 3, "disagree": 0, "too_close_to_tell": 2}, "on_each_pair's_order": {"agree": 5, "disagree": 0, "too_close_to_tell": 5}}, "LAK against r²SCAN": {"on_each_member's_sign": {"agree": 3, "disagree": 0, "too_close_to_tell": 2}, "on_each_pair's_order": {"agree": 6, "disagree": 0, "too_close_to_tell": 4}, "mean_difference": 0.018, "mean_absolute_difference_as_percent_of_the_mean_size": 15.9, "mean_absolute_difference_in_changes_between_members_as_percent_of_their_mean_size": 18.8}, "PBEsol against r²SCAN": {"on_each_member's_sign": {"agree": 3, "disagree": 0, "too_close_to_tell": 2}, "on_each_pair's_order": {"agree": 6, "disagree": 0, "too_close_to_tell": 4}, "mean_difference": -0.022, "mean_absolute_difference_as_percent_of_the_mean_size": 20.7, "mean_absolute_difference_in_changes_between_members_as_percent_of_their_mean_size": 20.0}}}]}